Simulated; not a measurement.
{"title": "First ligand exchange, on AlN(10-10), with one OH on each top Al and one H on each top N: WF₆ binds at O–H and loses F as HF", "sort": "first ligand exchange", "process": "Steps of this sort occur in a precursor's half-cycle of atomic layer deposition. These molecules and this surface are one of many combinations that were calculated for comparison, and need not be a working process.", "equation": "O–H* + WF₆ → O–WF₅* + HF", "notation": "A star marks what is bound to the surface.", "surface": "AlN(10-10), with one OH on each top Al and one H on each top N", "molecules": ["WF₆, tungsten hexafluoride", "HF, hydrogen fluoride"], "series": [{"series": "on several surfaces: WF₆ binds at X–H and loses F as HF", "what_changes": "the surface", "here": "AlN(10-10), with one OH on each top Al and one H on each top N"}], "method": {"slab": "The slab was cut from the bulk crystal, with 4 bilayers and the same ending on its back. That and the lowest 2 bilayers are held. The best arrangements from annealing with the learned potential PET-MAD-S were at most 0.01 eV lower in DFT. The cell has r²SCAN+rVV10's own lattice constants. For this record DFT relaxed all but the 66 held atoms of the slab's 132 (Al₄₈N₄₈H₂₄O₁₂), in a periodic cell of 10.56 by 9.95 Å at 118° (0.93 nm²) that is 30 Å high.", "dft": "Plane-wave PAW DFT in our DFT code, with a cutoff of 570 eV (around which the plane waves fade out), the Γ point alone, Gaussian smearing of 0.01 eV and a dipole correction. Each gas is one molecule in a box, at the same cutoff. Structures were converged on r²SCAN+rVV10's own forces, to 0.03 eV/Å unless a doubt says otherwise, by our optimiser, in which a learned potential only chooses the next point. Each energy is then a single point with a search for lower electronic states, magnetic ones included. The values in HSE06-D3(BJ), rev-vdW-DF2, RPBE and ωB97M-V are such single points on r²SCAN+rVV10's structures, and not those methods' own minima or saddles. RPBE has no dispersion term, so can put a state that dispersion binds, as it does a large adsorbed molecule, far too high.", "search": "Paths were searched with the potential PET-MAD (PET-MAD-S 1.6, learned from r²SCAN without spin), with D3(BJ) added. From 8 choices of reacting atoms it relaxed 212 poses with the bonds half made, tried to climb from 32 of them to saddles, and drove the bonds from 20 other starts, and found 9 paths, repeats included. The choices were of these sorts: at an OH bonded to one Al, with that group's own hydrogen; at an OH bonded to one Al, with the proton of a neighbour, an OH bonded to one Al; at an OH bonded to one Al, with that group's own hydrogen, from a start that also touches an OH bonded to one Al. A second learned potential made 164 further searches for saddles and relaxed 200 poses of the adsorbed gas. The path that is given began as the second potential's proposal. 4 of the lowest paths were then tried in DFT. The record gives one that runs downhill from the gas if there is one, and otherwise the lowest, preferring those without side reactions. Each saddle has a negative curvature in DFT, and was followed down on both sides. A lower path, or another reaction altogether, may exist. Any barrier between the gas and the path's start wasn't searched for in DFT.", "zero_point_terms": "They are harmonic, from the vibrations of 13 atoms at and around the reacting bonds, with all the others held. Each is for r²SCAN+rVV10's own states, and needn't suit a method whose value is between others.", "warnings": "The optimiser's points go through the program's interface for dynamics, which can warn of a trajectory's energy whenever the search jumps to an unrelated structure. A real change of electronic state at a given structure shows against its single point, and is then listed as a doubt."}, "known_errors": ["This sort of step missed our check against measurements. Against 4 measured apparent activation energies, of silanes with silica's OH and of water with Al–CH₃, with zero-point terms added, r²SCAN+rVV10 was off by 0.27 eV on average (31% of their mean size), and too low in 2. On the same structures the error was 0.26 eV (30%) in HSE06-D3(BJ), 0.28 eV (33%) in rev-vdW-DF2, 0.48 eV (56%) in RPBE. Of 5 differences over 0.3 eV between those cases, r²SCAN+rVV10 had the right sign in 3, and was off by 0.45 eV (55%) on average. One reference was measured in supercritical CO₂, and one is our slope through two measured rates. No barrier of a metal precursor, or on a nitride, was checked. As a rough test of energies, one molecule's ligand exchanges in r²SCAN+rVV10 released this share of a whole cycle's measured heat, which includes the film's condensation: 72% for Al₂O₃.", "In 97 random steps of this kind, searched with one potential, a second search with twice the tries found a path more than 0.1 eV lower, or one with no barrier, in 16, where barriers averaged 0.9 eV. Three slower ones hadn't ended, and neither search can find a mechanism that wasn't among its routes.", "On our structures, mostly of non-metals, VASP's single points repeated 133 of r²SCAN+rVV10's barriers to 0.008 eV on average (1% of their mean size), and 159 reaction energies to 0.012 eV (1%). A finer k-mesh moved such values by under 0.01 eV on average (under 1%), and by 0.17 eV at most.", "Energies are electronic ones, extrapolated to no smearing, with no zero-point, thermal or entropy terms and no spin–orbit coupling. They hold for this slab and coverage, and the slab's size wasn't varied for this case."], "reacting_bonds": {"site_and_mechanism": "at an OH bonded to one Al, with the proton of a neighbour, an OH bonded to one Al", "bonds_to_form": ["H102–F135", "W133–O97"], "bonds_to_break": ["O101–H102"], "bonds_free_to_break_or_stay": ["W133–F135"]}, "outcome": "One saddle was found on the path. The path's largest rise is from the adsorbed complex to the products apart.", "values": [{"quantity": "barrier", "definition": "The energy of the saddle less that of the adsorbed complex. The path itself starts 0.11 eV above the latter, and no barrier between those two was calculated.", "eV": {"r²SCAN+rVV10": 0.38, "HSE06-D3(BJ)": 0.26, "rev-vdW-DF2": 0.3, "RPBE": 0.04, "ωB97M-V": 0.39}, "agreement": "The slab's 4 methods with dispersion span 0.13 eV, or 34% of r²SCAN+rVV10's value.", "zero_point_term_to_add_eV": {"r²SCAN+rVV10": -0.03}}, {"quantity": "saddle's energy from the gas", "definition": "The energy of the saddle less that of the reactants apart. It's negative where the saddle lies below the gas's level.", "eV": {"r²SCAN+rVV10": -0.88, "HSE06-D3(BJ)": -0.98, "rev-vdW-DF2": -0.65, "RPBE": 0.32, "ωB97M-V": -0.78}, "agreement": "The slab's 4 methods with dispersion agree on the sign, and span 0.33 eV, or 37% of r²SCAN+rVV10's value. RPBE, without dispersion, has the opposite sign to r²SCAN+rVV10.", "zero_point_term_to_add_eV": {"r²SCAN+rVV10": 0.01}}, {"quantity": "reverse barrier", "definition": "The energy of the saddle less that of the path's end.", "eV": {"r²SCAN+rVV10": 0.38, "HSE06-D3(BJ)": 0.37, "rev-vdW-DF2": 0.38, "RPBE": 0.34, "ωB97M-V": 0.42}, "agreement": "The slab's 4 methods with dispersion span 0.05 eV, or 13% of r²SCAN+rVV10's value.", "zero_point_term_to_add_eV": {"r²SCAN+rVV10": -0.01}}, {"quantity": "largest rise", "definition": "Each method's own largest rise from one state to a later one, between the reactants and the products, among the states that it calculated. In r²SCAN+rVV10 it's from the adsorbed complex to the products apart.", "eV": {"r²SCAN+rVV10": 0.78, "HSE06-D3(BJ)": 0.66, "rev-vdW-DF2": 0.66, "RPBE": 0.32, "ωB97M-V": 0.67}, "agreement": "The slab's 4 methods with dispersion span 0.12 eV, or 15% of r²SCAN+rVV10's value.", "zero_point_term_to_add_eV": {"r²SCAN+rVV10": -0.12}}, {"quantity": "adsorption energy", "definition": "The energy of the adsorbed complex less that of the reactants apart. It's negative where the gas binds. The value includes a change of the surface's own, in which O97–H98 parted. Only places near the reacting sites were searched.", "eV": {"r²SCAN+rVV10": -1.26, "HSE06-D3(BJ)": -1.24, "rev-vdW-DF2": -0.94, "RPBE": 0.28, "ωB97M-V": -1.18}, "agreement": "The slab's 4 methods with dispersion agree on the sign, and span 0.32 eV, or 25% of r²SCAN+rVV10's value. RPBE, without dispersion, has the opposite sign to r²SCAN+rVV10.", "zero_point_term_to_add_eV": {"r²SCAN+rVV10": 0.04}}, {"quantity": "reaction energy", "definition": "The energy of the products apart less that of the reactants apart. It's negative where the step releases energy. The surface after was relaxed from this path's end, and may not be in its lowest form.", "eV": {"r²SCAN+rVV10": -0.48, "HSE06-D3(BJ)": -0.69, "rev-vdW-DF2": -0.36, "RPBE": 0.19, "ωB97M-V": -0.53}, "agreement": "The slab's 4 methods with dispersion agree on the sign, and span 0.33 eV, or 69% of r²SCAN+rVV10's value. RPBE, without dispersion, has the opposite sign to r²SCAN+rVV10.", "zero_point_term_to_add_eV": {"r²SCAN+rVV10": -0.08}}, {"quantity": "reaction energy before anything leaves", "definition": "The energy of the path's end less that of the reactants apart.", "eV": {"r²SCAN+rVV10": -1.26, "HSE06-D3(BJ)": -1.35, "rev-vdW-DF2": -1.02, "RPBE": -0.02, "ωB97M-V": -1.2}, "agreement": "The slab's 4 methods with dispersion agree on the sign, and span 0.33 eV, or 26% of r²SCAN+rVV10's value.", "zero_point_term_to_add_eV": {"r²SCAN+rVV10": 0.02}}, {"quantity": "desorption energy of what leaves", "definition": "The energy of the products apart less that of the path's end. It includes the surface's relaxation afterwards, and no barrier to it was searched for.", "eV": {"r²SCAN+rVV10": 0.78, "HSE06-D3(BJ)": 0.66, "rev-vdW-DF2": 0.66, "RPBE": 0.21, "ωB97M-V": 0.67}, "agreement": "The slab's 4 methods with dispersion agree on the sign, and span 0.12 eV, or 15% of r²SCAN+rVV10's value. RPBE, without dispersion, has the same sign as r²SCAN+rVV10.", "zero_point_term_to_add_eV": {"r²SCAN+rVV10": -0.09}}], "rate_constants": {"about": "log₁₀ of rates in s⁻¹ over one saddle at one site, by harmonic transition-state theory. Each takes its method's energies, and r²SCAN+rVV10's quantum vibrations of the atoms that the zero-point terms cover, with those under 50 cm⁻¹ raised to that. The spread is that of the methods with dispersion. It isn't the whole error, since tunnelling, other paths, anharmonic motion and the other atoms' entropy are left out. None is given where a barrier is too low for the theory, or from a molecule that the method binds by under 3kT. They haven't been checked against measurements, and aren't rates of growth or etching.", "tables": [{"of": "From the adsorbed complex over the saddle. The molecule can desorb instead, so this doesn't rank gases by how readily they react. The products lie above this saddle, so the whole step can be far slower.", "rates": [{"celsius": 100, "log10_per_second": {"r²SCAN+rVV10": 8.2, "HSE06-D3(BJ)": 9.8, "rev-vdW-DF2": 9.3, "RPBE": null, "ωB97M-V": 8.0}, "spread_in_decades": 1.8}, {"celsius": 200, "log10_per_second": {"r²SCAN+rVV10": 9.3, "HSE06-D3(BJ)": 10.5, "rev-vdW-DF2": 10.2, "RPBE": null, "ωB97M-V": 9.1}, "spread_in_decades": 1.4}, {"celsius": 300, "log10_per_second": {"r²SCAN+rVV10": 10.0, "HSE06-D3(BJ)": 11.0, "rev-vdW-DF2": 10.7, "RPBE": null, "ωB97M-V": 9.9}, "spread_in_decades": 1.1}, {"celsius": 400, "log10_per_second": {"r²SCAN+rVV10": 10.5, "HSE06-D3(BJ)": 11.4, "rev-vdW-DF2": 11.1, "RPBE": null, "ωB97M-V": 10.4}, "spread_in_decades": 1.0}]}, {"of": "Backwards from the path's end over the saddle. The molecule can desorb instead, so this doesn't rank gases by how readily they react.", "rates": [{"celsius": 100, "log10_per_second": {"r²SCAN+rVV10": 6.9, "HSE06-D3(BJ)": 7.0, "rev-vdW-DF2": 7.0, "RPBE": 7.5, "ωB97M-V": 6.4}, "spread_in_decades": 0.6}, {"celsius": 200, "log10_per_second": {"r²SCAN+rVV10": 7.9, "HSE06-D3(BJ)": 8.0, "rev-vdW-DF2": 8.0, "RPBE": null, "ωB97M-V": 7.5}, "spread_in_decades": 0.5}, {"celsius": 300, "log10_per_second": {"r²SCAN+rVV10": 8.6, "HSE06-D3(BJ)": 8.7, "rev-vdW-DF2": 8.6, "RPBE": null, "ωB97M-V": 8.3}, "spread_in_decades": 0.4}, {"celsius": 400, "log10_per_second": {"r²SCAN+rVV10": 9.1, "HSE06-D3(BJ)": 9.1, "rev-vdW-DF2": 9.1, "RPBE": null, "ωB97M-V": 8.8}, "spread_in_decades": 0.3}]}]}, "notes": ["A separate search over sites and conformers found no product of this equation alone that lies more than 0.05 eV below this path's."], "states": {"about": "All of these are r²SCAN+rVV10's, unless a key names another method. An atom's number is its place in the cell, and a bonded neighbour is any atom within about 1.3 times the sum of the covalent radii, which at a saddle can be a mere contact. Energies count from the surface before the step, with any arriving gas far away. An imaginary wavenumber is from DFT's curvature along a direction that the optimiser's model gave, so its size is a lower limit. Stiff vibrations are the harmonic ones above 1300 cm⁻¹, of the atoms around the reacting bonds alone. A slab's gap and edges are those of the whole thin slab at its k-points, surface states and underside included, so they aren't the material's own. Where a molecule has no bound empty level, its LUMO is a state of its box. The dipole is the whole cell's, and is positive where its positive end is on top.", "in_order": [{"state": "the surface before the step", "is": "a minimum", "lengths_Å": {"O101–H102": 0.96}, "stiff_vibrations_per_cm": [3787, 3794], "bonded_neighbours_Å": {"O97": "H98 0.96, Al85 1.73", "O101": "H102 0.96, Al87 1.73", "H102": "O101 0.96"}, "bader_charges_e": {"O97": -1.45, "O101": -1.45, "H102": 0.6}, "gap_eV": {"r²SCAN+rVV10": 5.09, "HSE06-D3(BJ)": 5.85}, "band_edges_from_the_vacuum_eV": {"r²SCAN+rVV10": {"highest_filled": -6.92, "lowest_empty": -1.84}, "HSE06-D3(BJ)": {"highest_filled": -7.52, "lowest_empty": -1.67}}, "dipole_e_Å": 0.0}, {"state": "the arriving gas", "is": "a molecule of WF₆", "lengths_Å": {"W133–F135": 1.84}, "bonded_neighbours_Å": {"W133": "F139 1.84, F138 1.84, F137 1.84, F134 1.84, F135 1.84, F136 1.84", "F135": "W133 1.84"}, "bader_charges_e": {"W133": 3.51, "F135": -0.58}, "homo_lumo_gap_eV": {"r²SCAN+rVV10": 5.94, "HSE06-D3(BJ)": 7.39}}, {"state": "the adsorbed complex", "is": "a minimum off the path, the lowest that was found with the gas whole, which may lie at another site", "energy_eV": -1.26, "lengths_Å": {"W133–F135": 2.0, "W133–O97": 1.85, "F135–H98": 1.41}, "stiff_vibrations_per_cm": [1653, 2602, 2742], "bonded_neighbours_Å": {"O97": "Al85 1.76, W133 1.85", "H98": "O101 1.03", "W133": "O97 1.85, F134 1.85, F137 1.87, F136 1.91, F138 1.94, F139 1.96, F135 2.00", "F135": "W133 2.00"}, "bader_charges_e": {"O97": -1.32, "H98": 0.7, "W133": 3.44, "F135": -0.69, "sum over the atoms from the gas": -0.47}, "gap_eV": {"r²SCAN+rVV10": 3.83, "HSE06-D3(BJ)": 4.78}, "dipole_e_Å": -0.81, "other_bonds_since_the_reactants": "H98–O101 formed, and O97–H98 parted"}, {"state": "the path's start", "is": "a minimum", "energy_eV": -1.15, "lengths_Å": {"H102–F135": 1.45, "W133–O97": 1.83, "O101–H102": 1.02, "W133–F135": 2.07}, "other_bonds_since_the_reactants": "H98–O101 formed, and O97–H98 parted"}, {"state": "the saddle", "is": "a saddle", "energy_eV": -0.88, "lengths_Å": {"H102–F135": 1.04, "W133–O97": 1.82, "O101–H102": 1.33, "W133–F135": 2.82}, "angles_deg": {"O101–H102–F135": 169, "W133–F135–H102": 96, "F135–W133–O97": 71}, "imaginary_wavenumber_per_cm": 56, "stiff_vibrations_per_cm": [1357, 1994, 3507], "bonded_neighbours_Å": {"O97": "Al85 1.77, W133 1.82", "O101": "H98 0.98, Al87 1.75", "H102": "F135 1.04", "W133": "O97 1.82, F138 1.84, F139 1.86, F134 1.86, F137 1.88, F136 1.89", "F135": "H102 1.04"}, "bader_charges_e": {"O97": -1.28, "O101": -1.44, "H102": 0.71, "W133": 3.43, "F135": -0.79}, "gap_eV": {"r²SCAN+rVV10": 3.35, "HSE06-D3(BJ)": 4.28}, "dipole_e_Å": -0.63, "other_bonds_since_the_reactants": "H98–O101 formed, and O97–H98 parted"}, {"state": "the path's end", "is": "a minimum", "energy_eV": -1.26, "lengths_Å": {"H102–F135": 0.99, "W133–O97": 1.81, "O101–H102": 1.45, "W133–F135": 3.66}, "stiff_vibrations_per_cm": [2639, 3617], "bonded_neighbours_Å": {"O97": "Al85 1.79, W133 1.81", "O101": "H98 0.97, Al87 1.75", "H102": "F135 0.99", "W133": "O97 1.81, F138 1.83, F134 1.86, F137 1.86, F139 1.86, F136 1.89", "F135": "H102 0.99"}, "bader_charges_e": {"O97": -1.24, "O101": -1.44, "H102": 0.72, "W133": 3.43, "F135": -0.79}, "gap_eV": {"r²SCAN+rVV10": 2.76, "HSE06-D3(BJ)": 3.7}, "dipole_e_Å": -0.48, "other_bonds_since_the_reactants": "H98–O101 formed, and O97–H98 parted"}, {"state": "the surface after the step", "is": "a minimum", "lengths_Å": {"W133–O97": 1.81}, "stiff_vibrations_per_cm": [3788], "bonded_neighbours_Å": {"O97": "Al85 1.78, W133 1.81", "O101": "H98 0.96, Al87 1.72", "W133": "O97 1.81, F138 1.83, F134 1.86, F137 1.86, F139 1.86, F136 1.89"}, "bader_charges_e": {"O97": -1.25, "O101": -1.45, "W133": 3.43}, "gap_eV": {"r²SCAN+rVV10": 2.72, "HSE06-D3(BJ)": 3.66}, "band_edges_from_the_vacuum_eV": {"r²SCAN+rVV10": {"highest_filled": -7.77, "lowest_empty": -5.05}, "HSE06-D3(BJ)": {"highest_filled": -8.4, "lowest_empty": -4.74}}, "dipole_e_Å": -0.43, "other_bonds_since_the_reactants": "H98–O101 formed, and O97–H98 parted"}, {"state": "the leaving gas", "is": "a molecule of HF", "lengths_Å": {"H102–F135": 0.92}, "stiff_vibrations_per_cm": [4094], "bonded_neighbours_Å": {"H102": "F135 0.92", "F135": "H102 0.92"}, "bader_charges_e": {"H102": 0.72, "F135": -0.72}, "homo_lumo_gap_eV": {"r²SCAN+rVV10": 9.73, "HSE06-D3(BJ)": 10.74}}]}, "structures": {"about": "Positions in Å of the reacting groups and the atoms that hold them, with the vacuum along +z. The slab is periodic in its plane, so two bonded atoms may be printed a cell apart. The minima and saddles are r²SCAN+rVV10's.", "the path's start": "Al85 -2.16 7.31 17.14; Al87 0.61 8.79 17.11; O97 -2.00 6.93 18.83; H98 2.00 8.88 19.08; O101 1.10 8.50 18.82; H102 0.80 7.70 19.38; W133 -1.54 6.43 20.53; F134 -2.84 7.57 21.27; F135 0.36 6.36 19.72; F136 -3.10 5.37 20.86; F137 -1.21 4.66 19.80; F138 -0.63 8.04 20.93; F139 -0.78 5.75 22.07", "the saddle": "Al85 -2.16 7.32 17.16; Al87 0.63 8.79 17.14; O97 -2.08 6.99 18.90; H98 1.83 8.80 19.15; O101 1.02 8.40 18.81; H102 0.76 7.20 19.30; W133 -1.96 6.64 20.68; F134 -3.05 8.07 21.15; F135 0.56 6.20 19.50; F136 -3.64 5.82 20.98; F137 -1.53 4.88 20.17; F138 -0.63 7.89 20.96; F139 -1.43 6.05 22.36", "the path's end": "Al85 -2.16 7.32 17.12; Al87 0.61 8.77 17.17; O97 -2.03 7.05 18.88; H98 1.71 8.72 19.22; O101 0.90 8.33 18.84; H102 0.65 6.99 19.34; W133 -2.52 7.71 20.49; F134 -1.98 9.41 19.97; F135 0.55 6.01 19.47; F136 -4.24 8.04 19.77; F137 -3.18 6.07 21.07; F138 -0.94 7.40 21.36; F139 -3.21 8.51 22.02"}, "notes_on_the_results": {"doubts": ["By the adsorbed complex, O97–H98 parted too. The equation doesn't show that, and the energies include it."]}, "run_times": ["search for the step's paths with the learned potential PET-MAD and D3(BJ) (139 atoms): 8,382 s on 16 vCPUs (AMD EPYC).", "first guesses at the step's saddles with the learned potential PET-MAD and D3(BJ) (139 atoms): 418 s on 16 vCPUs (AMD EPYC).", "searches for saddles and their ends with a learned potential, and not DFT, 3 runs (139 atoms): 35 to 378 s each on one shared H100.", "turning groups about their bonds, with no energies: 3 s on 4 vCPUs (AMD EPYC).", "relaxations with a learned potential, and not DFT, 2 runs (137 to 139 atoms): 18 to 32 s each on one shared H100.", "checks of the proposed structures with the learned potential PET-MAD and D3(BJ), 2 runs (139 atoms): 44 to 528 s each on 8 vCPUs (AMD EPYC, Intel Xeon).", "r²SCAN+rVV10 relaxation in our DFT code, with the learned potential PET-MAD choosing the steps, 10 runs (132 to 139 atoms): 37 to 223 s each on 16 vCPUs (AMD EPYC, Intel Xeon).", "r²SCAN+rVV10 single point in our DFT code, with a search for lower electronic states, 13 runs (132 to 139 atoms): 40 to 125 s each on 16 vCPUs (AMD EPYC, AMD EPYC 9755, Intel Xeon, Intel Xeon 6975P-C, Intel Xeon Platinum 8488C).", "r²SCAN+rVV10 relaxation of a molecule in our DFT code, with the learned potential PET-MAD choosing the steps, 2 runs (2 to 7 atoms): 14 to 19 s each on 8 vCPUs (AMD EPYC).", "r²SCAN+rVV10 single point of a molecule in our DFT code, with a search for lower electronic states, 2 runs (2 to 7 atoms): 21 to 31 s each on 8 vCPUs (AMD EPYC, AMD EPYC 9755).", "r²SCAN+rVV10 search for saddles and their ends in our DFT code, with the learned potential PET-MAD choosing the steps (139 atoms): 763 s on 16 vCPUs (Intel Xeon).", "search for the lowest product with the learned potential PET-MAD and D3(BJ) (139 atoms): 635 s on 16 vCPUs (AMD EPYC).", "rev-vdW-DF2 single point of a molecule in our DFT code, with a search for lower electronic states, 2 runs (2 to 7 atoms): 14 s each on 8 vCPUs (AMD EPYC, AMD EPYC 9755).", "RPBE single point of a molecule in our DFT code, with a search for lower electronic states, 2 runs (2 to 7 atoms): 6 to 11 s each on 8 vCPUs (AMD EPYC, AMD EPYC 9755).", "HSE06-D3(BJ) single point of a molecule in our DFT code, with a search for lower electronic states (7 atoms): 12 s on one H200.", "ωB97M-V single point of a molecule in our DFT code, with a search for lower electronic states (7 atoms): 14 s on one H200.", "HSE06-D3(BJ) single point of a molecule in our DFT code, with a search for lower electronic states (2 atoms): 14 s on 8 vCPUs (AMD EPYC 9755).", "ωB97M-V single point of a molecule in our DFT code, with a search for lower electronic states (2 atoms): 59 s on 8 vCPUs (AMD EPYC 9755).", "rev-vdW-DF2 single point in our DFT code, with a search for lower electronic states (132 atoms): 53 s on 16 vCPUs (Intel Xeon 6975P-C).", "RPBE single point in our DFT code, with a search for lower electronic states (132 atoms): 37 s on 16 vCPUs (Intel Xeon).", "HSE06-D3(BJ) single point in our DFT code, with a search for lower electronic states (132 atoms): 25 s on one H100.", "ωB97M-V single point in our DFT code, with a search for lower electronic states (132 atoms): 41 s on one H100.", "rev-vdW-DF2 single points on 4 structures in our DFT code, with a search for lower electronic states (139 atoms): 459 s on 16 vCPUs (Intel Xeon).", "RPBE single points on 4 structures in our DFT code, with a search for lower electronic states (139 atoms): 120 s on 16 vCPUs (AMD EPYC).", "HSE06-D3(BJ) single points on 4 structures in our DFT code, with a search for lower electronic states (139 atoms): 46 s on one H100.", "ωB97M-V single points on 4 structures in our DFT code, with a search for lower electronic states (139 atoms): 135 s on one H100.", "r²SCAN+rVV10 force constants by finite differences in our DFT code, 5 runs (132 to 139 atoms): 476 to 4,518 s each on 16 vCPUs (AMD EPYC, Intel Xeon, Intel Xeon 6975P-C).", "r²SCAN+rVV10 force constants by finite differences in our DFT code, 2 runs (2 to 7 atoms): 21 to 131 s each on 8 vCPUs (AMD EPYC)."]}